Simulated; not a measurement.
{"film": "amorphous Ga–Zn oxide (Ga:Zn = 1:1)", "defect": "one added H", "method": "Plane-wave PAW DFT in VASP 6.6.1, with the potentials In_d, Ga_d_GW, Zn, O and H, at 450 eV, in a periodic amorphous cell of about 72 metal atoms, made self-consistent at the one k-point (¼, ¼, ¼). Each run begins with a rough one in PBEsol, which in a charged cell gives a BRMIX warning, as it starts from neutral atoms. Every run is a single point at a structure that r²SCAN relaxed in our DFT code, in a cell that a learned potential had quenched. A defect's structure is a minimum from a search about one site. It needn't be the lowest there, nor its charge the stable one. The cell has one defect for about 100 O, and a uniform background cancels any charge. Its O are matched to the perfect film's by the least movement, which also names any vacant site, and a distance from the defect is from the nearest of that site and its H. The O K edge is the absorption of X-rays by one O's 1s electron, in the dipole approximation, as the mean of three polarisations. The cell is made self-consistent, without spin, with a whole 1s electron or half of one taken from that O and from the cell, in the meta-GGA r²SCAN or LAK. With that density held, the empty levels are found at four special k-points. A line's energy is its level, plus the cost in total energy of the whole hole in the same functional, plus one constant for each method, which puts crystalline ZnO's highest peak at 537.6 eV, the median of seven published spectra, which span 1.1 eV. Lines are Gaussians, 1 eV wide at half height, and there are no vibrations or excitations of a second electron. Everything is for 528 to 548 eV. The edge is where the cross-section first reaches 0.25 Mb, the mean energy is weighted by it, and a peak is a maximum that stands out by 3% of the highest. An initial-state shift is the depth of r²SCAN's 1s level with no hole, less the mean in the perfect cell. For that, the levels of the half of the atoms that lie furthest from the defect are aligned with the perfect cell's. The O is the hydroxyl's, or at a vacancy the one within 4 Å whose level the vacancy changes most, up or down. It's compared with the O at the same site of the perfect film. A film's spectrum would be the mean over all its O. The initial-state shifts aren't corrected for the charged defect's periodic images or background. In, Ga and Zn count as bonded to O within 2.65, 2.35 and 2.5 Å, and to H within 2.45, 2.2 and 2.25, and H to O within 1.3. Sites with no such form, which can be most of them, give no value. Two sites that lead to one form count once, and a quantity is over those that have it in all its methods.", "film's_making": "The film is modelled by 8 cubic, periodic and stoichiometric cells of 162 atoms, with no surface and no hydrogen of their own. A learned potential cooled each from a melt, at 10 K/ps from 1,900 to 700 K, at no pressure. r²SCAN relaxed the cells to zero pressure, though a cube keeps a shear stress of about 1 GPa, and aged them: it put a vacancy (neutral, and +2) or a proton at each O, or a hydride beside each metal atom, relaxed, undid that and relaxed again, and kept any form that was over 0.04 eV lower with no O–O or metal–metal bond. A wider search can still find lower ones. A sputtered or ALD film isn't made so, and its structure may differ.", "known_errors": "At three sites in r²SCAN with a whole hole, a 3×3×3 mesh in place of the four k-points changed the cross-section by 1% on average, and moved the edge and peaks by at most 0.1 eV, though a faint peak can come or go. No larger cell was tried, and no second code has repeated a spectrum.", "lab_check": "Six measured peaks of crystalline β-Ga₂O₃, In₂O₃ and Mg(OH)₂ were compared with our nearest ones. On the scale that we had fixed beforehand, from the highest peaks of ZnO and MgO, r²SCAN's with a whole hole were 1.0 eV off on average, or 30% of the peaks' spacing, which misses our bar of 15%. That matched different peaks of MgO, so after seeing the spectra we set the scale here on ZnO alone. On it the miss is 0.5 eV (15%) with a whole hole in either functional, which is no fresh test. Half a hole does as well on the oxides, but gives no separate first peak in the hydroxide. The heights weren't checked, and we found no measured spectrum of a film like these or of a defect.", "summary_of": "O K edges", "density_g/cm³": 5.17, "cells": 8, "the change from the perfect film in the edge of a hydroxyl's O at charge +1, in eV": {"values": 32, "how_many_of_those_are_of_a_form_that": {"leaves a lasting rearrangement of the film": 12, "lies over another that a wider search found at its site": 2}, "mean": {"r²SCAN, whole hole": 1.7, "r²SCAN, half a hole": 1.92, "LAK, whole hole": 1.77}, "standard_deviation": {"r²SCAN, whole hole": 0.39, "r²SCAN, half a hole": 0.4, "LAK, whole hole": 0.42}, "least": {"r²SCAN, whole hole": 0.69, "r²SCAN, half a hole": 1.08, "LAK, whole hole": 0.49}, "most": {"r²SCAN, whole hole": 2.58, "r²SCAN, half a hole": 2.59, "LAK, whole hole": 2.7}, "mean_by_the_atom's_neighbours,_or_for_a_hydroxyl's_H_by_its_O's": {"Ga2 (6 values)": {"r²SCAN, whole hole": 1.8, "r²SCAN, half a hole": 1.86, "LAK, whole hole": 1.87}, "GaZn (12 values)": {"r²SCAN, whole hole": 1.62, "r²SCAN, half a hole": 1.92, "LAK, whole hole": 1.66}, "GaZn2 (9 values)": {"r²SCAN, whole hole": 1.66, "r²SCAN, half a hole": 1.78, "LAK, whole hole": 1.78}, "Zn3 (5 values)": {"r²SCAN, whole hole": 1.86, "r²SCAN, half a hole": 2.21, "LAK, whole hole": 1.91}}}, "the change from the perfect film in the mean energy of a hydroxyl's O at charge +1, in eV": {"values": 32, "how_many_of_those_are_of_a_form_that": {"leaves a lasting rearrangement of the film": 12, "lies over another that a wider search found at its site": 2}, "mean": {"r²SCAN, whole hole": 0.88, "r²SCAN, half a hole": 1.3, "LAK, whole hole": 0.91}, "standard_deviation": {"r²SCAN, whole hole": 0.22, "r²SCAN, half a hole": 0.23, "LAK, whole hole": 0.23}, "least": {"r²SCAN, whole hole": 0.51, "r²SCAN, half a hole": 0.91, "LAK, whole hole": 0.52}, "most": {"r²SCAN, whole hole": 1.43, "r²SCAN, half a hole": 1.87, "LAK, whole hole": 1.48}, "mean_by_the_atom's_neighbours,_or_for_a_hydroxyl's_H_by_its_O's": {"Ga2 (6 values)": {"r²SCAN, whole hole": 1.03, "r²SCAN, half a hole": 1.41, "LAK, whole hole": 1.07}, "GaZn (12 values)": {"r²SCAN, whole hole": 0.85, "r²SCAN, half a hole": 1.27, "LAK, whole hole": 0.87}, "GaZn2 (9 values)": {"r²SCAN, whole hole": 0.84, "r²SCAN, half a hole": 1.24, "LAK, whole hole": 0.88}, "Zn3 (5 values)": {"r²SCAN, whole hole": 0.85, "r²SCAN, half a hole": 1.36, "LAK, whole hole": 0.89}}}, "the edge of a hydroxyl's O at charge +1, in eV": {"values": 32, "how_many_of_those_are_of_a_form_that": {"leaves a lasting rearrangement of the film": 12, "lies over another that a wider search found at its site": 2}, "mean": {"r²SCAN, whole hole": 533.89, "r²SCAN, half a hole": 534.1, "LAK, whole hole": 533.86}, "standard_deviation": {"r²SCAN, whole hole": 0.29, "r²SCAN, half a hole": 0.33, "LAK, whole hole": 0.34}, "least": {"r²SCAN, whole hole": 533.19, "r²SCAN, half a hole": 533.19, "LAK, whole hole": 533.13}, "most": {"r²SCAN, whole hole": 534.5, "r²SCAN, half a hole": 534.73, "LAK, whole hole": 534.49}, "mean_by_the_atom's_neighbours,_or_for_a_hydroxyl's_H_by_its_O's": {"Ga2 (6 values)": {"r²SCAN, whole hole": 534.03, "r²SCAN, half a hole": 534.19, "LAK, whole hole": 534.04}, "GaZn (12 values)": {"r²SCAN, whole hole": 533.86, "r²SCAN, half a hole": 534.16, "LAK, whole hole": 533.81}, "GaZn2 (9 values)": {"r²SCAN, whole hole": 533.91, "r²SCAN, half a hole": 533.98, "LAK, whole hole": 533.92}, "Zn3 (5 values)": {"r²SCAN, whole hole": 533.76, "r²SCAN, half a hole": 534.04, "LAK, whole hole": 533.65}}}, "the mean energy of a hydroxyl's O at charge +1, in eV": {"values": 32, "how_many_of_those_are_of_a_form_that": {"leaves a lasting rearrangement of the film": 12, "lies over another that a wider search found at its site": 2}, "mean": {"r²SCAN, whole hole": 539.51, "r²SCAN, half a hole": 540.3, "LAK, whole hole": 539.49}, "standard_deviation": {"r²SCAN, whole hole": 0.26, "r²SCAN, half a hole": 0.27, "LAK, whole hole": 0.29}, "least": {"r²SCAN, whole hole": 539.08, "r²SCAN, half a hole": 539.84, "LAK, whole hole": 539.02}, "most": {"r²SCAN, whole hole": 540.07, "r²SCAN, half a hole": 540.89, "LAK, whole hole": 540.08}, "mean_by_the_atom's_neighbours,_or_for_a_hydroxyl's_H_by_its_O's": {"Ga2 (6 values)": {"r²SCAN, whole hole": 539.71, "r²SCAN, half a hole": 540.53, "LAK, whole hole": 539.7}, "GaZn (12 values)": {"r²SCAN, whole hole": 539.51, "r²SCAN, half a hole": 540.33, "LAK, whole hole": 539.48}, "GaZn2 (9 values)": {"r²SCAN, whole hole": 539.54, "r²SCAN, half a hole": 540.3, "LAK, whole hole": 539.54}, "Zn3 (5 values)": {"r²SCAN, whole hole": 539.23, "r²SCAN, half a hole": 539.99, "LAK, whole hole": 539.16}}}}